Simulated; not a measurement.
{"series": "Ions by the loss of NH2 from HfFₙ(NH2), in the gas", "what_changes": "the number of F ligands, n", "about": "These values are gathered from the members' own records, and the series may have further members that aren't given here. A pair of members is compared in the methods that have both. The methods disagree on it if two put it in opposite orders, each by more than any stated margin, and it's otherwise too close to tell if one is within that margin. Signs are counted likewise. A percentage is null where the mean size is within the margin. Agreement between methods doesn't show that they're right.", "quantities": [{"quantity": "the threshold at 0 K of dissociative attachment, with the electron on what is lost, in eV", "methods_and_checks": ["A threshold is the least energy that an electron has to bring for the parts at rest, with no barrier or resonance calculated, and a negative one means that the step gives out energy. Single points in PySCF, in a triple-zeta basis with diffuse functions (quadruple zeta for CCSD(T)), on ωB97X-D3(BJ) structures, with a shared spin–orbit shift and, unless the value is vertical, zero-point energy. A member may never have been made. Each ion has the lowest form that any start reached. Other isomers weren't searched for, and may lie lower. Thresholds of attachment aren't checked against measurements."], "members": [{"member": "e⁻ + Hf(NH2) → Hf + NH2⁻", "note": "One determinant may give only part of the spin–orbit lowering of the free Hf, so thresholds that produce it may be too high.", "ωB97M-V": 3.73, "PBE0-D3(BJ)": 3.83, "r²SCAN-D4": 3.82, "B2GP-PLYP-D3(BJ)": 3.78, "CCSD(T)": 3.73}, {"member": "e⁻ + HfF(NH2) → HfF + NH2⁻", "ωB97M-V": 3.71, "PBE0-D3(BJ)": 3.78, "r²SCAN-D4": 3.84, "B2GP-PLYP-D3(BJ)": 3.79, "CCSD(T)": 3.72}, {"member": "e⁻ + HfF2(NH2) → HfF2 + NH2⁻", "ωB97M-V": 3.64, "PBE0-D3(BJ)": 3.98, "r²SCAN-D4": 4.02, "B2GP-PLYP-D3(BJ)": 3.77, "CCSD(T)": 3.52}, {"member": "e⁻ + HfF3(NH2) → HfF3 + NH2⁻", "ωB97M-V": 4.0, "PBE0-D3(BJ)": 3.97, "r²SCAN-D4": 3.93, "B2GP-PLYP-D3(BJ)": 3.99, "CCSD(T)": 3.9}], "agreement": {"margin": 0.05, "all methods": {"on_each_member's_sign": {"agree": 4, "disagree": 0}, "on_each_pair's_order": {"agree": 2, "disagree": 3, "too_close_to_tell": 1}}, "PBE0-D3(BJ) against ωB97M-V": {"on_each_member's_sign": {"agree": 4, "disagree": 0}, "on_each_pair's_order": {"agree": 2, "disagree": 2, "too_close_to_tell": 2}, "mean_difference": 0.12, "mean_absolute_difference_as_percent_of_the_mean_size": 3.6, "mean_absolute_difference_in_changes_between_members_as_percent_of_their_mean_size": 103.6}, "r²SCAN-D4 against ωB97M-V": {"on_each_member's_sign": {"agree": 4, "disagree": 0}, "on_each_pair's_order": {"agree": 2, "disagree": 3, "too_close_to_tell": 1}, "mean_difference": 0.132, "mean_absolute_difference_as_percent_of_the_mean_size": 4.4, "mean_absolute_difference_in_changes_between_members_as_percent_of_their_mean_size": 126.4}, "B2GP-PLYP-D3(BJ) against ωB97M-V": {"on_each_member's_sign": {"agree": 4, "disagree": 0}, "on_each_pair's_order": {"agree": 3, "disagree": 0, "too_close_to_tell": 3}, "mean_difference": 0.0625, "mean_absolute_difference_as_percent_of_the_mean_size": 1.8, "mean_absolute_difference_in_changes_between_members_as_percent_of_their_mean_size": 40.9}, "CCSD(T) against ωB97M-V": {"on_each_member's_sign": {"agree": 4, "disagree": 0}, "on_each_pair's_order": {"agree": 5, "disagree": 0, "too_close_to_tell": 1}, "mean_difference": -0.0525, "mean_absolute_difference_as_percent_of_the_mean_size": 1.5, "mean_absolute_difference_in_changes_between_members_as_percent_of_their_mean_size": 44.5}}}, {"quantity": "the threshold at 0 K of dissociative ionisation, in eV", "methods_and_checks": ["A threshold is the least energy that an electron has to bring for the parts at rest, with no barrier or resonance calculated, and a negative one means that the step gives out energy. Single points in PySCF, in a triple-zeta basis with diffuse functions (quadruple zeta for CCSD(T)), on ωB97X-D3(BJ) structures, with a shared spin–orbit shift and, unless the value is vertical, zero-point energy. A member may never have been made. Each ion has the lowest form that any start reached. Other isomers weren't searched for, and may lie lower. The check that follows covers only the members that are marked as within it. On 16 measured thresholds of dissociative ionisation (of halomethanes, three hydrides and three carbonyls), ωB97M-V is off by a mean of 0.25 eV (2.1%), which passes the limit of 3% that was set beforehand, as do its trends."], "members": [{"member": "e⁻ + Hf(NH2) → Hf⁺ + NH2 + 2 e⁻", "note": "In ωB97M-V, Hf⁺ is a mixture of spins (⟨S²⟩ is 0.91, against 0.75 for a pure doublet), and no energy is corrected for that. One determinant may give only part of the spin–orbit lowering of the free Hf⁺, so thresholds that produce it may be too high.", "ωB97M-V": 10.86, "PBE0-D3(BJ)": 10.94, "r²SCAN-D4": 10.89, "B2GP-PLYP-D3(BJ)": 10.92, "CCSD(T)": 10.88}, {"member": "e⁻ + HfF(NH2) → HfF⁺ + NH2 + 2 e⁻", "note": "In ωB97M-V, HfF⁺ is a mixture of spins (⟨S²⟩ is 0.38, against 0.00 for a pure singlet), and no energy is corrected for that.", "ωB97M-V": 11.53, "PBE0-D3(BJ)": 11.44, "r²SCAN-D4": 11.39, "B2GP-PLYP-D3(BJ)": 11.58, "CCSD(T)": 11.66}, {"member": "e⁻ + HfF2(NH2) → HfF2⁺ + NH2 + 2 e⁻", "ωB97M-V": 12.09, "PBE0-D3(BJ)": 12.05, "r²SCAN-D4": 12.03, "B2GP-PLYP-D3(BJ)": 12.1, "CCSD(T)": 12.1}, {"member": "e⁻ + HfF3(NH2) → HfF3⁺ + NH2 + 2 e⁻", "ωB97M-V": 12.67, "PBE0-D3(BJ)": 12.56, "r²SCAN-D4": 12.51, "B2GP-PLYP-D3(BJ)": 12.68, "CCSD(T)": 12.65}], "agreement": {"margin": 0.05, "all methods": {"on_each_member's_sign": {"agree": 4, "disagree": 0}, "on_each_pair's_order": {"agree": 6, "disagree": 0}}, "PBE0-D3(BJ) against ωB97M-V": {"on_each_member's_sign": {"agree": 4, "disagree": 0}, "on_each_pair's_order": {"agree": 6, "disagree": 0}, "mean_difference": -0.04, "mean_absolute_difference_as_percent_of_the_mean_size": 0.7, "mean_absolute_difference_in_changes_between_members_as_percent_of_their_mean_size": 10.4}, "r²SCAN-D4 against ωB97M-V": {"on_each_member's_sign": {"agree": 4, "disagree": 0}, "on_each_pair's_order": {"agree": 6, "disagree": 0}, "mean_difference": -0.0825, "mean_absolute_difference_as_percent_of_the_mean_size": 0.8, "mean_absolute_difference_in_changes_between_members_as_percent_of_their_mean_size": 10.9}, "B2GP-PLYP-D3(BJ) against ωB97M-V": {"on_each_member's_sign": {"agree": 4, "disagree": 0}, "on_each_pair's_order": {"agree": 6, "disagree": 0}, "mean_difference": 0.0325, "mean_absolute_difference_as_percent_of_the_mean_size": 0.3, "mean_absolute_difference_in_changes_between_members_as_percent_of_their_mean_size": 3.2}, "CCSD(T) against ωB97M-V": {"on_each_member's_sign": {"agree": 4, "disagree": 0}, "on_each_pair's_order": {"agree": 6, "disagree": 0}, "mean_difference": 0.035, "mean_absolute_difference_as_percent_of_the_mean_size": 0.4, "mean_absolute_difference_in_changes_between_members_as_percent_of_their_mean_size": 7.7}}}, {"quantity": "the threshold at 0 K of dissociative attachment, with the electron on what remains, in eV", "methods_and_checks": ["A threshold is the least energy that an electron has to bring for the parts at rest, with no barrier or resonance calculated, and a negative one means that the step gives out energy. Single points in PySCF, in a triple-zeta basis with diffuse functions (quadruple zeta for CCSD(T)), on ωB97X-D3(BJ) structures, with a shared spin–orbit shift and, unless the value is vertical, zero-point energy. A member may never have been made. Each ion has the lowest form that any start reached. Other isomers weren't searched for, and may lie lower. Thresholds of attachment aren't checked against measurements."], "members": [{"member": "e⁻ + HfF(NH2) → HfF⁻ + NH2", "ωB97M-V": 4.39, "PBE0-D3(BJ)": 4.11, "r²SCAN-D4": 4.08, "B2GP-PLYP-D3(BJ)": 4.39, "CCSD(T)": 4.33}, {"member": "e⁻ + HfF2(NH2) → HfF2⁻ + NH2", "ωB97M-V": 3.52, "PBE0-D3(BJ)": 3.61, "r²SCAN-D4": 3.7, "B2GP-PLYP-D3(BJ)": 3.59, "CCSD(T)": 3.47}, {"member": "e⁻ + HfF3(NH2) → HfF3⁻ + NH2", "ωB97M-V": 3.43, "PBE0-D3(BJ)": 3.39, "r²SCAN-D4": 3.44, "B2GP-PLYP-D3(BJ)": 3.4, "CCSD(T)": 3.29}], "agreement": {"margin": 0.05, "all methods": {"on_each_member's_sign": {"agree": 3, "disagree": 0}, "on_each_pair's_order": {"agree": 3, "disagree": 0}}, "PBE0-D3(BJ) against ωB97M-V": {"on_each_member's_sign": {"agree": 3, "disagree": 0}, "on_each_pair's_order": {"agree": 3, "disagree": 0}, "mean_difference": -0.0767, "mean_absolute_difference_as_percent_of_the_mean_size": 3.6, "mean_absolute_difference_in_changes_between_members_as_percent_of_their_mean_size": 38.5}, "r²SCAN-D4 against ωB97M-V": {"on_each_member's_sign": {"agree": 3, "disagree": 0}, "on_each_pair's_order": {"agree": 3, "disagree": 0}, "mean_difference": -0.04, "mean_absolute_difference_as_percent_of_the_mean_size": 4.4, "mean_absolute_difference_in_changes_between_members_as_percent_of_their_mean_size": 51.0}, "B2GP-PLYP-D3(BJ) against ωB97M-V": {"on_each_member's_sign": {"agree": 3, "disagree": 0}, "on_each_pair's_order": {"agree": 3, "disagree": 0}, "mean_difference": 0.0133, "mean_absolute_difference_as_percent_of_the_mean_size": 0.9, "mean_absolute_difference_in_changes_between_members_as_percent_of_their_mean_size": 10.4}, "CCSD(T) against ωB97M-V": {"on_each_member's_sign": {"agree": 3, "disagree": 0}, "on_each_pair's_order": {"agree": 3, "disagree": 0}, "mean_difference": -0.0833, "mean_absolute_difference_as_percent_of_the_mean_size": 2.2, "mean_absolute_difference_in_changes_between_members_as_percent_of_their_mean_size": 9.4}}}]}